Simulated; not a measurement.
{"subject": "A step of wet etching: the B–O bond of [B(OH)F₂–OSiH₃]⁻, attacked in water by F⁻, with 3 further water molecules", "context": "The cluster is a free molecule that stands for one site of borosilicate glass, with no lattice to hold it. The etchant is met in ammonium fluoride and buffered HF. Clusters and etchants are crossed systematically, so this needn't be a workable etch, and one step's rate isn't a film's etch rate.", "cluster_smiles": "O[B-:1](F)(F)[O:2][SiH3]", "etchant_smiles": "[F-:3]", "numbered_atoms": "1 is the centre, 2 leaves it, and 3 or an atom like it attacks. Protons on N, O, S and halogens are free to move, so the names are of the starting forms.", "total_charge": -2, "method": {"search": "A learned potential (OrbMol-v2), with a correction for the solvent that we fitted to DFT, searched at random for the complexes, intermediates and saddles, with protons passing directly or by way of the other molecules. It kept only paths on which the named etchant breaks the named bond, though a water may bind the centre too, and which leave the cluster's other bonds whole. So an attack by another of the molecules, on another bond or on a capping group may be faster. Most of that search ran on a quicker network that we taught to copy the potential, which then refined the lowest. All structures are closed shells, so no path by way of radicals, or of the solid's own electrons and holes, was searched.", "structures_and_vibrations": "B3LYP-D4 in PySCF, in a C-PCM continuum of water with SMD's radii (but at least 2 Å for metals), then converged the lowest candidates, followed each saddle downhill to both its ends by relaxations in short steps, and gave the vibrations, by differences of its forces. Its basis is def2-SVP on H to F, and def2-TZVP on heavier atoms without the main groups' f functions, with diffuse functions on N, chalcogens and halogens. Every structure, vibration and energy here is from DFT or beyond. ", "energies": "Final energies are single points by PySCF, in the def2-TZVPD basis with density fitting, in SMD's continuum of water at 25 °C, with SMD18's radii for Br and I and at least 2 Å for each metal. Elements past Kr have def2's scalar-relativistic core potentials, and there is no other relativity, no spin–orbit coupling and no counterpoise correction. The second continuum is C-PCM, with 1.2 times the van der Waals radii (1.32 Å for H, and at least 2.4 Å for metals) and no surface tensions. The values in a vacuum are on the same structures. There most ions with two or more negative charges don't bind their last electrons, which only the basis holds in. CCSD(T) is a composite estimate of its basis limit in a vacuum, with ωB97M-V's solvation energy added: Hartree–Fock in quadruple zeta, MP2's correlation extrapolated from triple and quadruple zeta (both by PySCF), and Psi4's DLPNO-CCSD(T) less its local MP2 in triple zeta, with its normal cut-offs, but for a tight one on pairs and looser ones on triples. The bases are jun-cc-pV(n+d)Z for H, B to F and Al to Cl, cc-pwCVnZ for the d block, and aug-cc-pwCVnZ less its highest diffuse shell for the heavier p block, with core potentials from Cu on. The d block's outer cores and the heavier p block's d shells are correlated, and other cores are frozen. On 14 small reactions of ours, the local approximation was 0.014 eV (0.6% of their mean size) from canonical CCSD(T) on average, and at most 0.04 eV (3%), and bound every complex a little too weakly.", "charges_and_bond_orders": "Charges, Wiberg's bond orders (both in intrinsic atomic orbitals) and frontier levels are ωB97M-V's in SMD. Atoms are numbered by their lines in that point's own structure, and angles are in degrees.", "free_energies": "A free energy adds to each method's energy the zero-point and thermal terms of a rigid rotor and harmonic oscillator, with Grimme's free-rotor entropy for soft modes, at 1 mol/L. Each state is the lowest arrangement that was found for it, with no symmetry number or entropy of conformers, so values are for one bond. Changes of conformer and of hydrogen bonds, the moves of protons away from an intermediate's centre or within the reactants' and products' complexes, and a metal's uptake of water are all taken to be fast.", "barriers_and_rates": "The barrier is the largest rise in free energy along the path, from the separate reactants, their complex, or any intermediate that is reached before that rise's top. B3LYP-D4, with estimated thermal terms, judges which minima off the path are so reached. But where such a minimum seemed deep enough to raise the barrier, and its way in lay within about 30 kJ/mol of that top, ωB97M-V at 25 °C settles it for all methods. Every method's barrier is along the path that is lowest by ωB97M-V, which needn't be its own lowest. Rates are Eyring's, with no tunnelling or recrossing. The continuum is that of pure water at 25 °C at every temperature, which is a rough stand-in for a hot or concentrated bath, and its own entropy is counted in the energy. Bringing molecules together costs a gas's entropy here, so a barrier from the separate reactants probably grows too fast with temperature, by roughly 15 kJ/mol in 100 K, and these rates give no reliable activation energy."}, "known_errors": "These calculations missed their check against measurements, in every method. On 31 measured rates of molecules in water, ωB97M-V's barriers are 13 kJ/mol (17%) off on average, which is over a hundredfold in rate. It orders 49 of 53 clearly different pairs of molecules' rates rightly, but its differences are about as far off as the measured ones are large. Against 19 etch rates of Si, Ge and their compounds, each taken as one site's barrier, it's 27 kJ/mol (30%) off, and orders only 16 of 21 clear pairs rightly, so it doesn't predict selectivities. Its 22 activation energies are 30 kJ/mol (51%) too low on average. No molecule tested an oxidation, fluoride's attack on Si, or any bond of Si or Ge but Si–O, and nothing tested HfO₂, ZrO₂, a low-k film or any III–V compound but AlN. For four reactions of fluoroborates, ωB97M-V's barriers are 16 kJ/mol (17%) off on average. In our own tests, three new searches in place of the one, with an earlier and less thorough way of following them up, moved 102 barriers by 4 kJ/mol (6%) on average, 13 of them by over 10, and by at most 26. Converging and vibrating the structures again in a triple-zeta basis on every atom moved 21 smaller cases' barriers by 1.2 kJ/mol (1.4%) on average, and by at most 4. The forces leave out the grid's response. Adding it, on a finer grid, moved 34 structures' free energies by 0.3 kJ/mol on average (0.4% of a typical barrier), and by at most 3.", "separate_reactants": {"about": "The zero of every level is the cluster alone at 1 mol/L, and the etchant together with its waters at 1 mol/L, each in the continuum.", "cluster": {"centre": "B2", "centre's_charge": 1.0, "centre's_neighbours": [{"atoms": "B2–O5", "group": "O(Si), which leaves", "length_ang": 1.451, "bond_order": 0.78, "charge": -0.93, "hydrogen_bonds_accepted": 0}, {"atoms": "B2–O1", "group": "OH", "length_ang": 1.447, "bond_order": 0.81, "charge": -0.83, "hydrogen_bonds_accepted": 0, "angle_from_the_leaving_atom": 111}, {"atoms": "B2–F3", "group": "F", "length_ang": 1.44, "bond_order": 0.68, "charge": -0.55, "hydrogen_bonds_accepted": 0, "angle_from_the_leaving_atom": 109}, {"atoms": "B2–F4", "group": "F", "length_ang": 1.446, "bond_order": 0.67, "charge": -0.55, "hydrogen_bonds_accepted": 0, "angle_from_the_leaving_atom": 110}], "highest_filled_eV": -10.496, "lowest_empty_eV": 0.838}, "etchant_with_its_waters": {"molecules": "F⁻ + 3 H₂O", "highest_filled_eV": -11.043, "imaginary_modes_counted_as_real_per_cm": ["44i"]}}, "mechanism": "dissociative: the bond breaks before the new group binds", "lowest_path_found": [{"point": "the reactants' complex", "molecules": "BSiH₄O₂F₂⁻ + F⁻ + 3 H₂O", "free_energy_at_25_C_kJ_per_mol": {"ωB97M-V": 39.1, "PBE0-D3(BJ)": 39.6, "r²SCAN-D4": 30.7, "LC-ωPBE-D3(BJ)": 46.7, "CCSD(T)": 44.4, "ωB97M-V in C-PCM": 37.7}, "energy_without_thermal_terms_by_ωB97M-V_kJ_per_mol": -40.0, "centre": "B2", "centre's_charge": 0.97, "centre's_neighbours": [{"atoms": "B2–O5", "group": "O(Si), which leaves", "length_ang": 1.469, "bond_order": 0.74, "charge": -0.92, "hydrogen_bonds_accepted": 1}, {"atoms": "B2–O1", "group": "OH", "length_ang": 1.423, "bond_order": 0.88, "charge": -0.84, "hydrogen_bonds_accepted": 0, "angle_from_the_leaving_atom": 114}, {"atoms": "B2–F3", "group": "F", "length_ang": 1.468, "bond_order": 0.64, "charge": -0.53, "hydrogen_bonds_accepted": 1, "angle_from_the_leaving_atom": 108}, {"atoms": "B2–F4", "group": "F", "length_ang": 1.434, "bond_order": 0.69, "charge": -0.53, "hydrogen_bonds_accepted": 0, "angle_from_the_leaving_atom": 109}]}, {"point": "held point 1", "what": "No lower saddle was found for this part, in which B2–O5 breaks. In its place this is the structure relaxed with B2–O5 held apart, from which DFT falls to the bonded side when it's let go.", "force_left_on_that_bond_eV_per_ang": 0.05, "free_energy_at_25_C_kJ_per_mol": {"ωB97M-V": 124.8, "PBE0-D3(BJ)": 117.7, "r²SCAN-D4": 107.8, "LC-ωPBE-D3(BJ)": 134.2, "CCSD(T)": 127.6, "ωB97M-V in C-PCM": 123.3}, "energy_without_thermal_terms_by_ωB97M-V_kJ_per_mol": 61.7, "note": "By ωB97M-V, with the thermal terms, it lies under a neighbouring minimum, and so is no barrier from that side.", "centre": "B2", "centre's_charge": 1.1, "centre's_neighbours": [{"atoms": "B2–O5", "group": "O(Si), which leaves", "length_ang": 3.098, "bond_order": 0.04, "charge": -1.07, "hydrogen_bonds_accepted": 2}, {"atoms": "B2–O1", "group": "OH", "length_ang": 1.322, "bond_order": 1.14, "charge": -0.79, "hydrogen_bonds_accepted": 0, "angle_from_the_leaving_atom": 91}, {"atoms": "B2–F3", "group": "F", "length_ang": 1.348, "bond_order": 0.83, "charge": -0.45, "hydrogen_bonds_accepted": 0, "angle_from_the_leaving_atom": 88}, {"atoms": "B2–F4", "group": "F", "length_ang": 1.349, "bond_order": 0.83, "charge": -0.45, "hydrogen_bonds_accepted": 0, "angle_from_the_leaving_atom": 94}]}, {"point": "intermediate 1", "what": "an intermediate with the bond broken and nothing in its place", "molecules": "BHOF₂ + SiH₃O⁻ + F⁻ + 3 H₂O", "free_energy_at_25_C_kJ_per_mol": {"ωB97M-V": 130.9, "PBE0-D3(BJ)": 121.2, "r²SCAN-D4": 111.9, "LC-ωPBE-D3(BJ)": 138.6, "CCSD(T)": 133.8, "ωB97M-V in C-PCM": 132.6}, "energy_without_thermal_terms_by_ωB97M-V_kJ_per_mol": 67.7, "centre": "B2", "centre's_charge": 1.12, "centre's_neighbours": [{"atoms": "B2–O5", "group": "O(Si), which leaves", "length_ang": 4.156, "bond_order": 0, "charge": -1.11, "hydrogen_bonds_accepted": 2}, {"atoms": "B2–O1", "group": "OH", "length_ang": 1.323, "bond_order": 1.14, "charge": -0.78, "hydrogen_bonds_accepted": 0, "angle_from_the_leaving_atom": 74}, {"atoms": "B2–F3", "group": "F", "length_ang": 1.346, "bond_order": 0.84, "charge": -0.45, "hydrogen_bonds_accepted": 0, "angle_from_the_leaving_atom": 58}, {"atoms": "B2–F4", "group": "F", "length_ang": 1.348, "bond_order": 0.84, "charge": -0.45, "hydrogen_bonds_accepted": 0, "angle_from_the_leaving_atom": 149}]}, {"point": "held point 2", "what": "No lower saddle was found for this part, in which B2–F7 forms. In its place this is the structure relaxed with B2–F7 held apart, from which DFT falls to the bonded side when it's let go.", "force_left_on_that_bond_eV_per_ang": 0.07, "free_energy_at_25_C_kJ_per_mol": {"ωB97M-V": 124.6, "PBE0-D3(BJ)": 116.0, "r²SCAN-D4": 107.0, "LC-ωPBE-D3(BJ)": 132.1, "CCSD(T)": 127.5, "ωB97M-V in C-PCM": 121.5}, "energy_without_thermal_terms_by_ωB97M-V_kJ_per_mol": 64.4, "note": "By ωB97M-V, with the thermal terms, it lies under a neighbouring minimum, and so is no barrier from that side.", "centre": "B2", "centre's_charge": 1.1, "centre's_neighbours": [{"atoms": "B2–O5", "group": "O(Si), which leaves", "length_ang": 3.289, "bond_order": 0, "charge": -1.02, "hydrogen_bonds_accepted": 3}, {"atoms": "B2–O1", "group": "OH", "length_ang": 1.319, "bond_order": 1.15, "charge": -0.8, "hydrogen_bonds_accepted": 0, "angle_from_the_leaving_atom": 42}, {"atoms": "B2–F3", "group": "F", "length_ang": 1.352, "bond_order": 0.83, "charge": -0.46, "hydrogen_bonds_accepted": 0, "angle_from_the_leaving_atom": 160}, {"atoms": "B2–F4", "group": "F", "length_ang": 1.352, "bond_order": 0.83, "charge": -0.46, "hydrogen_bonds_accepted": 0, "angle_from_the_leaving_atom": 84}, {"atoms": "B2–F7", "group": "F", "length_ang": 3.008, "bond_order": 0.05, "charge": -0.75, "hydrogen_bonds_accepted": 2, "angle_from_the_leaving_atom": 82}]}, {"point": "the products' complex", "molecules": "BHOF₃⁻ + SiH₃O⁻ + 3 H₂O", "free_energy_at_25_C_kJ_per_mol": {"ωB97M-V": 44.4, "PBE0-D3(BJ)": 39.8, "r²SCAN-D4": 32.9, "LC-ωPBE-D3(BJ)": 52.6, "CCSD(T)": 43.6, "ωB97M-V in C-PCM": 39.3}, "energy_without_thermal_terms_by_ωB97M-V_kJ_per_mol": -23.5, "centre": "B2", "centre's_charge": 1.05, "centre's_neighbours": [{"atoms": "B2–O5", "group": "O(Si), which leaves", "length_ang": 3.521, "bond_order": 0, "charge": -1.05, "hydrogen_bonds_accepted": 3}, {"atoms": "B2–O1", "group": "OH", "length_ang": 1.423, "bond_order": 0.85, "charge": -0.82, "hydrogen_bonds_accepted": 1}, {"atoms": "B2–F3", "group": "F", "length_ang": 1.422, "bond_order": 0.7, "charge": -0.53, "hydrogen_bonds_accepted": 0}, {"atoms": "B2–F4", "group": "F", "length_ang": 1.429, "bond_order": 0.69, "charge": -0.54, "hydrogen_bonds_accepted": 0}, {"atoms": "B2–F7", "group": "F", "length_ang": 1.449, "bond_order": 0.66, "charge": -0.53, "hydrogen_bonds_accepted": 1}]}], "barrier": {"at_25_C_kJ_per_mol": {"ωB97M-V": 130.9, "PBE0-D3(BJ)": 121.2, "r²SCAN-D4": 111.9, "LC-ωPBE-D3(BJ)": 138.6, "CCSD(T)": 133.8, "ωB97M-V in C-PCM": 132.6}, "range_over_the_methods_kJ_per_mol": 26.7, "that_range_as_percent_of_ωB97M-V's_barrier": 20, "by_ωB97M-V_it_runs": "from the separate reactants to intermediate 1", "its_parts_by_ωB97M-V_kJ_per_mol": {"energy_in_a_vacuum": 280.2, "the_continuum": -212.5, "zero_point_energy": 9.1, "thermal_enthalpy": -1.8, "minus_T_times_entropy": 55.9}, "the_same_rise_by_the_structures'_B3LYP-D4_kJ_per_mol": 123.6}, "rates": [{"celsius": 25, "barrier_by_ωB97M-V_kJ_per_mol": 130.9, "log10_of_the_rate_per_second_with_1_mol_per_L_of_etchant": {"ωB97M-V": -10.1, "PBE0-D3(BJ)": -8.4, "r²SCAN-D4": -6.8, "LC-ωPBE-D3(BJ)": -11.5, "CCSD(T)": -10.6, "ωB97M-V in C-PCM": -10.4}, "log10_of_the_dilute_rate_constant_from_the_separate_reactants_by_ωB97M-V_L_per_mol_s": -10.1}, {"celsius": 80, "barrier_by_ωB97M-V_kJ_per_mol": 141.4, "log10_of_the_rate_per_second_with_1_mol_per_L_of_etchant": {"ωB97M-V": -8.0, "PBE0-D3(BJ)": -6.6, "r²SCAN-D4": -5.2, "LC-ωPBE-D3(BJ)": -9.2, "CCSD(T)": -8.5, "ωB97M-V in C-PCM": -8.3}}], "another_path": {"mechanism": "direct: no adduct of the new group was found to lie on the path", "points": ["the reactants' complex", {"point": "saddle 1", "what": "Between the two ends of its descents, B2–F7 forms and B2–O5 breaks.", "unstable_mode_per_cm": "65i", "that_mode_mostly_changes": ["B2–F7"], "free_energy_at_25_C_kJ_per_mol": {"ωB97M-V": 154.3, "PBE0-D3(BJ)": 152.6, "r²SCAN-D4": 141.1, "LC-ωPBE-D3(BJ)": 166.9, "CCSD(T)": 156.5, "ωB97M-V in C-PCM": 162.9}, "energy_without_thermal_terms_by_ωB97M-V_kJ_per_mol": 100.7, "centre": "B2", "centre's_charge": 1.11, "centre's_neighbours": [{"atoms": "B2–O5", "group": "O(Si), which leaves", "length_ang": 3.955, "bond_order": 0, "charge": -1.18, "hydrogen_bonds_accepted": 1}, {"atoms": "B2–O1", "group": "OH", "length_ang": 1.338, "bond_order": 1.07, "charge": -0.77, "hydrogen_bonds_accepted": 0, "angle_from_the_leaving_atom": 167}, {"atoms": "B2–F3", "group": "F", "length_ang": 1.343, "bond_order": 0.85, "charge": -0.45, "hydrogen_bonds_accepted": 0, "angle_from_the_leaving_atom": 62}, {"atoms": "B2–F4", "group": "F", "length_ang": 1.342, "bond_order": 0.84, "charge": -0.45, "hydrogen_bonds_accepted": 0, "angle_from_the_leaving_atom": 57}, {"atoms": "B2–F7", "group": "F", "length_ang": 2.675, "bond_order": 0.07, "charge": -0.68, "hydrogen_bonds_accepted": 3, "angle_from_the_leaving_atom": 79}], "other_imaginary_modes_counted_as_real_per_cm": ["45i"]}, "the products' complex"], "barrier_at_25_C_kJ_per_mol": {"ωB97M-V": 154.3, "PBE0-D3(BJ)": 152.6, "r²SCAN-D4": 141.1, "LC-ωPBE-D3(BJ)": 166.9, "CCSD(T)": 156.5, "ωB97M-V in C-PCM": 162.9}}, "net_reaction": {"about": "That bond's reaction with the neutral reagent, between separate molecules in the continuum with no explicit water, each at 1 mol/L but for water, which is pure. Against eight measured equilibria, ωB97M-V's net reactions are 28 kJ/mol (109%) too favourable for the four in which HF replaces a borate's OH, and 6 (47%) off on average for the rest. Against the NBS tables (Wagman et al., J. Phys. Chem. Ref. Data 11, Suppl. 2, 1982), ωB97M-V in SMD hydrates a lone HF 14 kJ/mol (43%) too weakly, and a water 4 kJ/mol (16%) too strongly, which by itself makes the side with HF too high.", "smiles": "F + O[B-](F)(F)O[SiH3] >> O[B-](F)(F)F + O[SiH3]", "free_energy_at_25_C_kJ_per_mol": {"ωB97M-V": -45.3, "PBE0-D3(BJ)": -46.5, "r²SCAN-D4": -47.3, "LC-ωPBE-D3(BJ)": -46.0, "CCSD(T)": -45.2, "ωB97M-V in C-PCM": -43.8}, "energy_without_thermal_terms_by_ωB97M-V_kJ_per_mol": -40.0}, "other_saddles_or_held_points": {"about": "These are the structures' own B3LYP-D4 energies, with no thermal terms, above the reactants' complex. None is on the paths above.", "list": [{"between": ["an intermediate with the bond broken and nothing in its place", "a side reaction's product"], "is_a_saddle": true, "energy_kJ_per_mol": 89.8, "changing_bonds_ang": ["O–H 1.20", "B–O 2.89", "O–H 1.21"]}, {"between": ["the reactants' complex", "an intermediate with the bond broken and nothing in its place"], "is_a_saddle": true, "energy_kJ_per_mol": 94.0, "changing_bonds_ang": ["B–O 1.93", "O–H 1.04", "F–H 1.40"]}, {"between": ["the products' complex", "an intermediate with the bond broken and nothing in its place"], "is_a_saddle": true, "energy_kJ_per_mol": 96.4, "changing_bonds_ang": ["O–H 1.09", "B–F 2.65", "O–H 1.35"]}, {"between": ["an intermediate with the bond broken and nothing in its place", "an intermediate with the bond broken and nothing in its place"], "is_a_saddle": true, "energy_kJ_per_mol": 104.0, "changing_bonds_ang": ["O–H 1.26", "O–H 1.16"]}, {"between": ["the reactants' complex", "an intermediate with the bond broken and nothing in its place"], "is_a_saddle": false, "energy_kJ_per_mol": 116.5, "changing_bonds_ang": ["B–O 3.10"]}]}, "starts_in_the_search": 9663, "doubts": ["With a charge of -2, the continuum's errors are likely to be much larger than usual."], "series": ["B⁻–OSiH₃, with OH or F on the centre, in which what changes is the number of F groups on the centre", "[B(OH)F₂–OSiH₃]⁻ with each etchant"], "structures_ang": {"the separate cluster": ["O 1.207 1.140 -0.076", "B 0.463 0.500 0.987", "F 0.116 1.437 2.025", "F 1.267 -0.514 1.631", "O -0.758 -0.089 0.471", "Si -1.013 -0.805 -0.977", "H 2.064 1.460 0.237", "H 0.062 -1.778 -1.314", "H -1.102 0.183 -2.085", "H -2.305 -1.533 -0.898"], "the reactants' complex": ["O -1.839 -1.117 1.030", "B -1.061 -0.038 1.534", "F 0.210 -0.511 2.098", "F -1.761 0.570 2.627", "O -0.745 0.982 0.525", "Si 0.209 2.308 0.681", "F -0.734 -2.411 -1.035", "O 1.930 0.073 -1.929", "O -0.905 -0.029 -2.085", "O 1.565 -1.891 0.051", "H -1.420 -1.588 0.270", "H -0.293 3.219 1.745", "H 1.615 1.956 1.004", "H 0.180 3.027 -0.615", "H 1.939 -0.591 -1.203", "H 0.971 0.146 -2.127", "H -0.957 0.436 -1.223", "H -0.870 -0.982 -1.797", "H 1.260 -1.400 0.837", "H 0.708 -2.159 -0.389"], "held point 1": ["O 1.804 -0.104 1.066", "B 1.322 -1.335 1.034", "F 0.391 -1.810 1.885", "F 1.800 -2.243 0.159", "O -0.997 -0.461 -0.826", "Si -1.409 -1.880 -1.445", "F 0.586 1.586 2.329", "O -1.816 0.695 1.428", "O 0.706 3.171 0.163", "O 0.638 1.242 -1.873", "H 1.298 0.588 1.659", "H -1.636 -2.937 -0.406", "H -0.375 -2.442 -2.374", "H -2.677 -1.840 -2.248", "H -0.975 1.037 1.805", "H -1.536 0.235 0.585", "H 0.660 2.631 0.988", "H 0.694 2.505 -0.562", "H 0.011 0.538 -1.486", "H 1.511 0.823 -1.880"], "intermediate 1": ["O -0.093 1.153 1.890", "B -0.190 -0.127 2.213", "F -0.290 -1.132 1.323", "F -0.199 -0.513 3.504", "O 1.755 -0.048 -1.459", "Si 2.740 -0.785 -0.429", "F -2.212 0.583 -1.443", "O -0.513 -1.328 -2.208", "O -0.009 1.668 -0.586", "O -3.383 0.276 0.839", "H -0.066 1.365 0.872", "H 2.450 -2.248 -0.267", "H 4.183 -0.712 -0.836", "H 2.695 -0.214 0.957", "H -1.193 -0.661 -1.942", "H 0.348 -0.903 -1.942", "H 0.702 1.033 -0.931", "H -0.867 1.304 -0.945", "H -2.934 0.893 1.434", "H -2.924 0.398 -0.043"], "held point 2": ["O 0.556 1.560 -0.262", "B 0.459 2.122 0.928", "F -0.047 3.366 1.077", "F 0.903 1.564 2.076", "O 1.042 -0.853 -0.351", "Si 2.485 -1.571 -0.386", "F -2.209 0.863 1.512", "O -1.086 -1.112 -2.021", "O -2.762 0.882 -0.950", "O -0.784 -1.321 1.652", "H -1.328 -0.486 1.614", "H 2.542 -2.769 0.507", "H 3.587 -0.660 0.054", "H 2.860 -2.052 -1.753", "H -0.282 -1.069 -1.442", "H -1.679 -0.416 -1.658", "H -2.540 0.904 0.040", "H -2.441 1.726 -1.299", "H -0.102 -1.200 0.949", "H 0.826 0.523 -0.286"], "the products' complex": ["O 0.370 1.607 0.421", "B -0.231 1.849 1.688", "F -0.221 3.242 1.970", "F 0.434 1.168 2.753", "O 0.612 -0.957 -0.265", "Si 1.972 -1.780 -0.015", "F -1.614 1.420 1.736", "O -0.611 -0.703 -2.562", "O -1.163 1.973 -1.865", "O -1.630 -1.367 1.111", "H -1.791 -0.456 1.416", "H 3.086 -0.918 0.495", "H 2.491 -2.434 -1.258", "H 1.811 -2.879 0.990", "H -0.128 -0.851 -1.687", "H -1.387 -1.281 -2.521", "H -0.651 1.956 -1.023", "H -1.055 1.054 -2.199", "H -0.777 -1.277 0.598", "H 0.483 0.635 0.217"], "saddle 1": ["O -0.294 -0.255 -2.932", "B 0.022 -0.794 -1.749", "F 1.311 -0.937 -1.399", "F -0.874 -1.347 -0.916", "O 0.818 -1.558 2.049", "Si 1.479 -1.931 3.455", "F -0.726 1.507 -0.607", "O -2.495 1.149 -2.429", "O 1.314 2.598 -1.772", "O -0.639 0.665 1.914", "H -1.224 0.102 -2.949", "H 1.040 -3.260 4.007", "H 1.171 -0.946 4.549", "H 2.981 -2.013 3.427", "H -3.262 0.684 -2.065", "H -1.906 1.357 -1.642", "H 0.529 2.175 -1.322", "H 1.493 2.023 -2.530", "H -0.654 0.949 0.968", "H -0.083 -0.169 1.945"]}, "run_times": ["search by a learned potential (OrbMol-v2) plus a model of solvation, 2 runs (10 to 20 atoms): 170 to 1,090 s each on 16 vCPUs (AMD EPYC, Intel Xeon).", "convergence of saddles, with the descents to their ends, by B3LYP-D4 in C-PCM water, in PySCF, 8 runs (20 atoms): 119 to 1,333 s each on 8 vCPUs (AMD EPYC, Intel Xeon).", "relaxation of the lowest candidates by B3LYP-D4 in C-PCM water, in PySCF, 3 runs (20 atoms): 223 to 442 s each on 8 vCPUs (AMD EPYC).", "vibrations by B3LYP-D4 in C-PCM water, in PySCF, 6 runs (20 atoms): 296 to 513 s each on 16 vCPUs (AMD EPYC, Intel Xeon).", "def2-TZVPD single points in PySCF, in four functionals in SMD water, and in ωB97M-V also in C-PCM and a vacuum, 15 runs (2 to 20 atoms): 11 to 571 s each on 4 vCPUs (AMD EPYC, Intel Xeon).", "search by a learned potential (OrbMol-v2) plus a model of solvation, 4 runs (2 to 10 atoms): 11 to 236 s each on 4 vCPUs (AMD EPYC, Intel Xeon).", "relaxation of the lowest candidates by B3LYP-D4 in C-PCM water, in PySCF, 5 runs (2 to 10 atoms): 12 to 206 s each on 4 vCPUs (AMD EPYC, Intel Xeon).", "vibrations by B3LYP-D4 in C-PCM water, in PySCF, 5 runs (2 to 10 atoms): 7 to 122 s each on 4 vCPUs (AMD EPYC, Intel Xeon)."]}